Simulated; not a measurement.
{"formula": "KCdF3", "space_group": "Pm-3m", "property": "refractive index and optical absorption", "method": {"name": "r²SCAN by independent particles, moved to HSE06's gap, without excitons, local fields, phonons or spin–orbit coupling", "program": "dft", "known_error": "In our tests on 54 crystals with direct gaps over 1.2 eV, it missed the refractive index measured below the gap by 3% on average, while Abbe numbers were about a quarter too high, and absorption near the edge was often only half the measured."}, "notes": ["The onsets rest on HSE06's gap, which is too narrow in such halides, and leave out excitons, which lower a real edge and so take back part of that error. In our tests on five, that gap lay from 1.5 eV under the measured edge of absorption to 0.3 above it.", "The remaining notes are on the crystal's structure and ground state.", "A real form can lie above another if it is made at high pressure or temperature. DFT can also misrank two forms, as r²SCAN puts rutile above anatase, and hcp Co above bcc.", "The gap of a halide in r²SCAN is typically 25 to 35% too narrow, by our tests."], "values": {"refractive_index_at_long_wavelengths": 1.46, "electronic_permittivity": 2.14, "refractive_index_at_589_nm": 1.47, "abbe_number": 73, "onset_of_direct_absorption_at_1_per_μm_eV": 7.07, "onset_above_band_gap_eV": 1.96, "onset_of_direct_absorption_at_10_per_μm_eV": 7.34, "direct_absorption_at_589_nm_per_μm": 0, "efficiency_of_an_ideal_solar_cell_0.5_μm_thick_by_direct_absorption_percent": 0.0}, "measured": ["Measured on KCdF3 (Pnma): refractive index 1.46 (at 589 nm)."], "structure": {"cell": {"a": 4.386}, "sites": [["K", "1a", 0, 0, 0], ["Cd", "1b", 0.5, 0.5, 0.5], ["F", "3c", 0, 0.5, 0.5]], "relaxed_in": "r²SCAN", "starting_structure": "a calculated one from the Materials Project"}, "ground_state": {"method": "r²SCAN", "program": "dft", "energy_above_hull_meV_per_atom": 27, "magnetic_order": "none"}, "notes_on_the_results": {"notes": ["Every transition is moved up by 1.38 eV, which makes the least direct gap 7.07 eV, as in HSE06. The band gap in HSE06 is 5.11 eV, and without phonons nothing is absorbed between the two.", "The transition across r²SCAN's least direct gap, at Γ, is allowed: its Kane energy 2|p|²/m is 5.78 eV, as a mean over polarisations. That is summed over the 3 transitions within about 0.03 eV of the lowest.", "Up to 14 eV, the mean ε₂, smoothed, has peaks of 1.5 at 8.9 eV, 1.1 at 9.8 eV, 0.96 at 10.4 eV and 1.2 at 12.3 eV.", "The remaining notes are on the crystal's structure and ground state.", "The crystal lies 27 meV per atom above another structure of this formula, a measured one (COD 1530090) in space group Pnma."]}, "run_times": {"this_property": ["HSE06 single point with band energies (5 atoms, 54 k-points, bands at 1 k-point): 11 s on 16 vCPUs (AMD EPYC).", "r²SCAN single point with independent-particle optics, 2 runs (5 atoms, 256 k-points): 4 s (1 k-point for the optics, 13 empty bands) and 11 s (20 empty bands) on 4 vCPUs (AMD EPYC).", "Together these used 3.9 vCPU-minutes."]}}